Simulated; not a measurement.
{"formula": "Sr3Co(CN)3", "space_group": "P6_3/m", "property": "point defect", "of": {"defect": "N vacancy"}, "method": {"name": "HSE06 supercell at one k-point, with the atoms held where r²SCAN left them after a search in PBEsol, and corrected for its size", "program": "VASP 6.6.1, with our DFT code for the band gap and the permittivities, and pydefect 0.10.1 for the correction", "known_error": "Seven anion vacancies' levels were 0.5 eV from measured ones on average."}, "notes": ["Charges from +3 to −3 were calculated, in a supercell of 60 atoms whose images lie 10.2 Å apart. There, at one mean-value k-point, away from Γ, VASP relaxed twelve defect structures with PBEsol, and then, with r²SCAN, the best at each charge that the defect held. A relaxation stops, often at its first step in the second functional, once it is predicted to gain under 4 meV more in the first or 8 meV in the second, and that gain is counted. One that runs out of steps may have up to 50 meV left. The size correction (after Kumagai and Oba) uses a static permittivity of 10.2 to 12.8 by axis.", "The remaining notes are on the crystal's structure and ground state.", "The gap in r²SCAN is typically 20 to 30% too narrow, by our tests."], "caution": "Some of these results are doubtful; see the notes after them.", "values": {"host_band_gap_eV": 1.69, "stable_charges": [1, 0, -1, -2], "transition_levels": [{"charges": "+1/0", "above_valence_band_eV": 0.68, "below_conduction_band_eV": 1.01}, {"charges": "0/-1", "above_valence_band_eV": 1.41, "below_conduction_band_eV": 0.28}, {"charges": "-1/-2", "above_valence_band_eV": 1.53, "below_conduction_band_eV": 0.15}]}, "structure": {"cell": {"a": 8.68, "c": 5.389}, "sites": [["Sr", "6h", 0.372, 0.0655, 0.25], ["Co", "2c", "1/3", "2/3", 0.25], ["C", "6h", 0.1492, 0.6957, 0.25], ["N", "6h", 0.0236, 0.7248, 0.25]], "relaxed_in": "r²SCAN", "starting_structure": "a calculated one from the Materials Project"}, "ground_state": {"method": "r²SCAN", "program": "our DFT code", "energy_above_hull_meV_per_atom": 0, "magnetic_order": "none"}, "notes_on_the_results": {"notes": ["VASP then ran HSE06 on four of the defect's structures and on the perfect cell, with the atoms held. Those are the states that were stable in r²SCAN or might become so, and the hybrid hasn't tested any other charge. The valence-band top is the perfect cell's highest level, moved by r²SCAN's step from its k-point to the true top, and the gap of 1.7 eV is HSE06's by our DFT code.", "As the Fermi level rises through the gap, the defect's charge goes from +1 to 0, then −1, then −2. (+1/0) lies 0.68 eV above the valence-band top and 1.01 eV below the conduction-band bottom. (0/−1) lies 1.41 eV above the valence-band top and 0.28 eV below the conduction-band bottom. (−1/−2) lies 1.53 eV above the valence-band top and 0.15 eV below the conduction-band bottom.", "Counting from the valence-band top, the study from r²SCAN's energies, in the same gap, has (+1/0) at 0.59 eV; (0/−1) at 1.26 eV; (−1/−2) at 1.63 eV.", "At a charge of +1, its nearest C (at first 1.24 Å away) moves about 0.2 Å inwards. At a charge of 0, with one unpaired electron and 68% of the atoms' spin on one Co, its nearest C (at first 1.24 Å away) moves about 0.25 Å inwards. At a charge of −1, its nearest C (at first 1.24 Å away) moves about 0.3 Å inwards. At a charge of −2, with one unpaired electron and 66% of the atoms' spin on one Co, its nearest C (at first 1.24 Å away) moves about 0.45 Å inwards.", "At a charge of +1, HSE06 leaves a force of 0.8 eV/Å, net of any in the perfect cell, on an atom, so that state might gain up to some tenths of an eV by relaxing.", "That near the conduction-band bottom, and at so high a charge, (−1/−2) may not lie in the gap at all, given the error of the correction for the cell's size.", "In r²SCAN another spin lay about as low at a charge of −1. The hybrid wasn't run with that spin, so such a charge may be more stable than it seems here.", "The charge −1 is stable by only 0.06 eV, which is within this method's error, so it may not be stable at all. HSE06 may make the gap of a non-magnetic compound of Co far too wide, as it does pyrite's by over 1 eV, so levels may lie nearer one edge or both than is given."]}, "run_times": {"this_property": ["Our DFT code, r²SCAN single point (20 atoms, 45 k-points): 8 s on 4 vCPUs (Intel Xeon 6975P-C).", "Our DFT code, HSE06 single point with band energies (20 atoms, 45 k-points, bands at 1 k-point): 74 s on 16 vCPUs (AMD EPYC).", "Our DFT code, r²SCAN single point with band energies (20 atoms, 96 k-points, bands at 4 k-points): 18 s on 4 vCPUs (AMD EPYC).", "Our DFT code, r²SCAN DFPT Γ-point phonons, permittivity and Born charges with their ground state (20 atoms, 45 k-points, further k-points of its own for the field's response): 50 s on 16 vCPUs (AMD EPYC).", "pydefect, finite-size charge corrections, 16 runs: 2 to 4 s each on 4 vCPUs, summing to 39 s.", "Its runs, timed or not, include those on the perfect crystal, and the semilocal search for the defect's structures."]}}